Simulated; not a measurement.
{"formula": "HfTiO4", "space_group": "P2_12_12", "property": "lattice thermal conductivity", "of": {"temperature_K": 300}, "method": {"name": "the phonons' Boltzmann equation with three-phonon, four-phonon and isotope scattering, and wave-like tunnelling between branches, on forces from r²SCAN", "program": "The DFT code, phono3py 4.13 and FourPhonon 1.3, with our own scripts for the force constants", "known_error": "In our test of r²SCAN near 300 K on 44 crystals that are bonded in three dimensions, it lay typically 13% above single crystals' measured values and 50% above polycrystals', and one in ten was off by a factor of 2."}, "notes": ["Hf and Ti are ordered here on sites with like surroundings, over which a real sample may mix them at random. The conductivity is the ordered model's. Scattering by disorder is left out, so the disordered alloy's may be several times lower, above all where it mixes unlike masses.", "The conductivity is a mean over directions, for the perfect lattice as it is at 0 K, whether or not that survives to this temperature.", "The force constants were fitted to the forces in 118 randomly displaced supercells, with Born charges found by perturbation theory with r²SCAN.", "The strongest bonds set the cubic forces' share, which says little of a loosely held atom.", "The carriers' medians are weighted by the heat that each mode carries, and that of the free path needn't be the product of the other two. These medians follow whichever modes still carry the heat, so more scattering can raise them.", "Branches are counted from the lowest at each wavevector.", "The phonons' mesh has 729 wavevectors, and a listed mode's share of the heat is that of all its equivalent wavevectors together. The modes nearest Γ also stand for the longer waves that the mesh misses, so their shares, and those of the lowest frequencies, depend on the mesh.", "Tunnelling between branches is in the conductivity, and is left out of the shares of the heat and of the medians.", "The grains' walls are taken to scatter every phonon. The values by axis within one grain have the bulk crystal's tunnelling.", "Wavevectors q are in the reciprocal axes of the conventional cell.", "The values leave out spin–orbit coupling.", "The remaining notes are on the crystal's structure and ground state.", "In a wide-gap oxide of Ti, V, Nb, Ta, Mo or W, the gap in r²SCAN is typically 0 to 15% below the measured edge of absorption, by our tests."], "structure": {"cell": {"a": 4.707, "b": 5.083, "c": 5.635}, "sites": [["Hf", "2a", 0, 0, 0.0805], ["Ti", "2b", 0, 0.5, 0.4276], ["O", "4c", 0.2192, 0.3393, 0.147], ["O", "4c", 0.2358, 0.8246, 0.3748]], "relaxed_in": "r²SCAN", "starting_structure": "a calculated one from the Materials Project"}, "values": {"conductivity_W_per_m_K": 4.9, "conductivity_by_axis_W_per_m_K": {"a": 5.0, "b": 6.3, "c": 3.4}, "isotopically_pure_conductivity_W_per_m_K": 4.9, "conductivity_in_100_nm_grains_W_per_m_K": 3.5, "conductivity_by_axis_within_one_100_nm_grain_W_per_m_K": {"a": 3.6, "b": 4.7, "c": 2.3}, "frequency_below_which_heat_is_carried_in_100_nm_grains_cm-1": {"50%": 80, "90%": 282}, "percent_of_heat_by_the_lowest_three_branches_in_100_nm_grains": 64, "lattice_thermal_diffusivity_mm2_per_s": 1.8, "isochoric_heat_capacity_MJ_per_m3_K": 2.79, "heat_carriers": {"median_free_path_nm": 33, "median_speed_km_per_s": 2.9, "median_lifetime_ps": 9.2, "percent_of_heat_capacity_that_carries_half_the_heat": 0.65}, "frequency_below_which_heat_is_carried_cm-1": {"50%": 63, "90%": 208}, "percent_of_heat_by_frequency_cm-1": {"0 to 50": 35, "50 to 100": 37, "100 to 150": 10, "150 to 200": 8, "200 to 250": 2, "250 to 300": 3, "300 to 350": 1, "over 350": 5}, "percent_of_heat_by_branch": {"1": 32, "2": 22, "3": 21, "4": 3, "5": 3, "6": 3, "7 to 36": 16}, "modes_that_carry_the_most_heat": [{"branch": 1, "at": "q = (1/9, 1/9, 1/9)", "equivalent_wavevectors": 8, "frequency_cm-1": 38, "speed_km_per_s": 2.9, "lifetime_ps": 37, "percent_of_heat": 3.5}, {"branch": 3, "at": "q = (0, 0, 1/9)", "equivalent_wavevectors": 2, "frequency_cm-1": 42, "speed_km_per_s": 6.3, "lifetime_ps": 26, "percent_of_heat": 3.1}, {"branch": 1, "at": "q = (0, 1/9, 0)", "equivalent_wavevectors": 2, "frequency_cm-1": 26, "speed_km_per_s": 3.5, "lifetime_ps": 69, "percent_of_heat": 3.0}, {"branch": 1, "at": "q = (1/9, 1/9, 0)", "equivalent_wavevectors": 4, "frequency_cm-1": 34, "speed_km_per_s": 2.8, "lifetime_ps": 60, "percent_of_heat": 2.9}, {"branch": 1, "at": "q = (1/9, 0, 1/9)", "equivalent_wavevectors": 4, "frequency_cm-1": 29, "speed_km_per_s": 2.9, "lifetime_ps": 55, "percent_of_heat": 2.9}, {"branch": 3, "at": "q = (1/9, 0, 0)", "equivalent_wavevectors": 2, "frequency_cm-1": 50, "speed_km_per_s": 5.9, "lifetime_ps": 18, "percent_of_heat": 2.5}, {"branch": 1, "at": "q = (0, 1/9, 1/9)", "equivalent_wavevectors": 4, "frequency_cm-1": 34, "speed_km_per_s": 3.4, "lifetime_ps": 31, "percent_of_heat": 2.1}, {"branch": 2, "at": "q = (1/9, 1/9, 1/9)", "equivalent_wavevectors": 8, "frequency_cm-1": 45, "speed_km_per_s": 3.2, "lifetime_ps": 18, "percent_of_heat": 2.0}], "heat_capacity_weighted_anharmonic_linewidth_percent_of_frequency": 3.3, "cubic_forces_at_classical_thermal_displacements_percent_of_harmonic": 14, "four_phonon_percent_of_heat_carrying_phonons_scattering": 7, "tunnelling_percent_of_conductivity": 11}, "ground_state": {"method": "r²SCAN", "program": "dft", "energy_above_hull_meV_per_atom": 44, "magnetic_order": "none"}, "notes_on_the_results": {"notes": ["The conductivity would be 7% higher without four-phonon scattering, and unchanged in the relaxation-time approximation.", "Our own correction for the longest sound waves, which phono3py's mesh samples poorly, gives 14% of the conductivity.", "Tunnelling isn't calculated again for the mean values without four-phonon scattering, with one isotope of each element and in grains, but is held at 0.54 W/(m K).", "By the fitted force constants, the lowest optical mode at Γ is 111 cm⁻¹, moving the atoms mostly along a, with 72% of its kinetic energy on Ti and 25% on Hf; and the lowest mode of the waves that double the cell, at q = (0, 0, 1/2), is 69 cm⁻¹, with 61% of its kinetic energy on Hf and 33% on Ti.", "A separate calculation of its harmonic spectrum, by frozen waves, found no imaginary mode at its own wavevectors.", "The remaining notes are on the crystal's structure and ground state.", "Another structure of this formula, one from the Materials Project in space group P1, lies 15 meV per atom below the crystal."]}, "run_times": {"this_property": ["Drawing of randomly displaced supercells: 1 s on 4 vCPUs (AMD EPYC).", "r²SCAN single point, 122 runs: from 8 s (48 atoms, 4 k-points) to 55 s (60 atoms, 2×2×2 k-mesh) on 4 vCPUs, summing to 49 min.", "r²SCAN DFPT permittivity and Born charges with their ground state (12 atoms, 72 k-points, further k-points of its own for the field's response): 23 s on 4 vCPUs (Intel Xeon Platinum 8375C).", "phono3py and FourPhonon, phonon Boltzmann transport with three-phonon scattering and randomly sampled four-phonon processes, after a fit of force constants to given forces (12 atoms, 729 three-phonon q-points): 4.5 min on 16 vCPUs (AMD EPYC).", "Together these used 4.5 vCPU-hours."]}}